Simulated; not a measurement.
{"formula": "BaGaGe", "space_group": "P-6m2", "property": "Bader charges", "method": {"name": "r²SCAN, with Bader's analysis of the density", "program": "our DFT code", "known_error": "In our tests on over 100 crystals, our DFT code's and VASP's mean charges of an element differed by 0.01 e in the median, and by about 0.3 e at most, in perchlorates, where our DFT code's match a calculation with all the electrons."}, "notes": ["A Bader charge is not an oxidation state: in a salt it's usually smaller, and in an alloy it also counts how the atoms share the space.", "Our own script averages the atoms' charges, and gives any maximum of the density on a bond between two like atoms of a non-metal or metalloid to those atoms.", "Electrons between the atoms, as in an electride, count as an atom's unless the density has a maximum there."], "caution": "The crystal's structure or ground state is in some doubt; see the notes after the results.", "structure": {"cell": {"a": 4.322, "c": 5.136}, "sites": [["Ba", "1a", 0, 0, 0], ["Ga", "1d", "1/3", "2/3", 0.5], ["Ge", "1f", "2/3", "1/3", 0.5]], "relaxed_in": "r²SCAN", "starting_structure": "a calculated one from the Materials Project"}, "values": {"mean_charges_e": {"Ba": 1.19, "Ga": -0.29, "Ge": -0.89}, "mean_basin_volumes_Å3": {"Ba": 29.2, "Ga": 24.5, "Ge": 29.4}}, "ground_state": {"method": "r²SCAN", "program": "our DFT code", "energy_above_hull_meV_per_atom": 9, "magnetic_order": "none"}, "notes_on_the_results": {"notes": ["The remaining notes are on the crystal's structure and ground state.", "The crystal lies 9 meV per atom above another structure of this formula, one from the Materials Project in space group P6_3/mmc."]}, "run_times": {"this_property": ["Our DFT code, r²SCAN single point with Bader charges (3 atoms, 2,925 k-points): 18 s on 4 vCPUs (AMD EPYC)."]}}